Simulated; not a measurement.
{"formula": "Na2SnF4", "space_group": "C2/c", "property": "electric field gradients and quadrupole couplings", "method": {"name": "r²SCAN", "program": "dft", "known_error": "In our tests on 74 crystals, 83 quadrupole couplings of various elements lay typically 10% from the measured ones, and within 25% four times in five, though small ones can be far off."}, "notes": ["The gradients are for atoms at rest. Vzz is the tensor's principal value of largest size. A coupling is the size of eQVzz/h, for the isotope's tabulated quadrupole moment Q (Stone, IAEA, INDC(NDS)-0833, 2021). A site's number counts its element's sites in the structure's order.", "Spin–orbit coupling is left out, which can move the gradients at and beside Sn. In our tests it moved some heavy elements' by next to nothing, and Bi's in Bi₂Se₃ by over half.", "The remaining notes are on the crystal's structure and ground state.", "The gap of a halide in r²SCAN is typically 25 to 35% too narrow, by our tests."], "values": {"sites": {"Na": {"Vzz_1e21_V_per_m2": 1.04, "asymmetry": 0.58, "Vzz_axis": "at 82° to its shortest bond (to F)", "isotope": "23Na", "quadrupole_coupling_size_MHz": 2.6, "highest_NQR_line_MHz": 1.37}, "Sn": {"Vzz_1e21_V_per_m2": -26.2, "asymmetry": 0.32}, "F1": {"Vzz_1e21_V_per_m2": 6.66, "asymmetry": 0.09}, "F2": {"Vzz_1e21_V_per_m2": 3.92, "asymmetry": 0.28}}}, "structure": {"cell": {"a": 10.966, "b": 5.86, "c": 7.747, "beta": 121.09}, "sites": [["Na", "8f", 0.1747, 0.1178, 0.3061], ["Sn", "4e", 0, 0.5967, 0.25], ["F", "8f", 0.0332, 0.3113, 0.4345], ["F", "8f", 0.2253, 0.4975, 0.3649]], "relaxed_in": "r²SCAN", "starting_structure": "a calculated one from the Alexandria database"}, "ground_state": {"method": "r²SCAN", "program": "dft", "energy_above_hull_meV_per_atom": 63, "magnetic_order": "none"}, "run_times": {"this_property": ["r²SCAN single point with electric field gradients (14 atoms, 192 k-points): 25 s on 4 vCPUs (Intel Xeon)."]}}